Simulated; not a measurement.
{"material": "amorphous SiO₂/largely crystalline HfO₂ with an oxide layer of 50% Ho and 50% W", "family": "dipole layers between amorphous silica and largely crystalline hafnia", "design": {"dopant": "W", "codopant": "Ho", "share": 50}, "added_cations_1e14_per_cm2": {"Ho": 3.63, "W": 3.63}, "method": "Learned potentials made this structure. NEP89 quenched the two films, and PET-MAD relaxed them, and then, with every mass set to 25 u, melted the middle of the stack at 5000 K, held it at 3200 K for 4.5 ps, cooled it to 1400 K in 9 ps and then to 100 K, and relaxed it. r²SCAN in our DFT code at 500 eV (PAW, Γ point, dipole correction) then relaxed it for up to 12 steps, towards 0.12 eV/Å. Atoms tagged 0 stayed where the potentials put them, and those tagged 2 moved as one body. The undoped stacks' and crystalline oxides' values were calculated beforehand in our DFT code, with the same PAW files. A threshold shift is the vacuum step of a blank, which is the same stack with a layer of HfO₂, less this stack's. The learned potential is poor for open 4f shells, so it melted Y in place of Ho, and only the DFT relaxation tells the two apart. There Ho is trivalent, with its 4f electrons held in the core, so their levels are left out of the gap.", "check_against_measurements": "This method missed its check: for six elements, differences between mean shifts were 0.32 V off, where 0.25 was allowed and predicting no change gives 0.44. That supports a large change's direction, and not its size. The other quantities are unchecked. No measured shift was compared for Ho. No measured shift was compared for W.", "limits": "There is no silicon channel, gate metal or fixed charge, and the layer was put at the interface by hand. The potentials have no explicit long-range electrostatics. PET-MAD's energies favour large dipoles more than r²SCAN's do, so it probably exaggerates differences between layers. The slab's free faces can set its gap. The melt's height is fixed by an assumed volume for each oxide, which the added thickness mostly repeats.", "note": "This is one small glass. Its step scatters from glass to glass by 0.6 to 1.2 V, depending on the layer, so only the mean of many is a prediction. A state's shares are as our DFT code divides it among the atoms, and another division would give other shares.", "caution": "Some of these results are doubtful; see the notes after them.", "zero_of_the_shifts": "The blank only adds HfO₂ to HfO₂, which should shift nothing, yet its vacuum step lies 0.26 ± 0.05 V from that of the stack with no layer, for an unknown cause. So the zero of these shifts is unsure by about that much, and those from the blank were mostly more negative than the measured ones. This layer's mean shift is negative from the blank and positive from the stack with no layer, so the calculation doesn't show which way it moves a threshold.", "threshold_shift_of_all_cells_V": {"mean": -0.226, "standard_error": 0.082, "cells": 126, "mean_from_the_stack_with_no_layer": 0.037}, "r2SCAN": {"vacuum_step_hafnia_less_silica_eV": -1.343, "slab_gap_eV": 3.176, "highest_filled_state_shares": {"O": 0.95, "Si": 0.0, "Hf": 0.04, "W": 0.0, "Ho": 0.01}, "lowest_empty_state_shares": {"O": 0.38, "Si": 0.01, "Hf": 0.02, "W": 0.57, "Ho": 0.02}, "threshold_shift_V": -0.157, "largest_force_left_eV_per_angstrom": 0.922, "dopants": {"Ho": {"effective_coordination_number": 5.57, "oxygen_bond_angstrom": 2.273, "share_of_its_oxygens_on_Si": 0.35, "share_of_its_oxygens_on_Hf": 0.39}, "W": {"effective_coordination_number": 4.97, "oxygen_bond_angstrom": 1.864, "share_of_its_oxygens_on_Si": 0.32, "share_of_its_oxygens_on_Hf": 0.41}}, "Si_O_Si_bridges": 43, "oxygens_on_one_Si": 10, "O_O_bonds": 0}, "structure_from_the_learned_potentials": {"cell_angstrom": [10.5, 10.5, 30.0], "elements": "O Si O O O O Si O O O Si O O O Si O O Si O Si O Si O O O Si O Si Si O Si Si O O O O Si O O O O O Si O O O O O Si Si Si Si O O O O O O O O Si O O Si Si Si O O Si O Si O O Hf O Hf Hf Hf Hf O Hf O Hf Hf O O Hf O Hf O Hf O Hf O O Hf O O O Hf O Hf O O O O O O O O O O Hf O O O O O O O O O O O Hf Hf Hf O Hf O O Hf O O O O Hf O Hf O Hf O O O O O O O O W O O O W Ho W O Ho O Ho O O O O O O O W O Ho", "tags": "01010000100110100100010101110100001000111101111011010101101111101001001111221122122112121211222211111221222112212122211112221221111212111222212111111111111111111111111111", "positions_angstrom": [[2.121, 7.28, 5.309], [6.219, 8.423, 10.05], [10.264, 1.556, 8.044], [5.206, 2.417, 13.04], [2.691, 8.242, 7.798], [8.355, 8.876, 6.863], [4.831, 10.38, 6.192], [0.05, 10.174, 6.083], [8.814, 7.558, 12.453], [6.27, 8.581, 8.431], [0.687, 0.964, 6.82], [2.443, 9.338, 11.521], [1.281, 2.59, 10.096], [10.127, 7.461, 5.68], [1.156, 8.381, 11.313], [0.096, 8.623, 8.095], [5.405, 4.219, 6.458], [6.062, 5.364, 10.075], [1.073, 3.748, 7.648], [0.381, 2.865, 8.803], [3.674, 9.359, 5.614], [9.036, 5.157, 10.085], [3.021, 3.514, 5.785], [5.673, 6.572, 15.689], [0.8, 4.905, 5.325], [6.046, 3.678, 12.504], [7.595, 3.202, 12.303], [4.567, 1.277, 14.02], [0.868, 6.426, 5.892], [7.519, 4.823, 9.702], [1.425, 3.586, 6.073], [3.498, 0.993, 8.415], [4.831, 1.484, 5.718], [4.603, 10.494, 7.785], [7.701, 8.934, 10.484], [6.742, 6.724, 6.701], [9.913, 8.779, 6.633], [4.023, 2.496, 8.017], [3.437, 0.802, 10.028], [2.25, 4.032, 12.147], [0.804, 7.907, 12.847], [9.22, 6.776, 9.889], [6.857, 8.356, 6.945], [3.335, 6.496, 12.735], [1.114, 5.341, 13.988], [9.802, 3.993, 9.292], [6.127, 6.87, 10.688], [1.055, 6.288, 7.511], [2.575, 5.198, 13.274], [9.087, 3.768, 12.635], [1.317, 7.613, 8.401], [9.854, 7.929, 13.65], [0.813, 2.128, 5.67], [10.256, 9.061, 10.847], [2.126, 0.716, 7.562], [4.117, 0.147, 12.832], [2.041, 1.395, 12.182], [6.137, 9.443, 5.949], [8.221, 1.16, 14.537], [1.518, 7.41, 10.024], [3.072, 0.339, 11.541], [10.327, 2.75, 12.358], [5.44, 4.286, 11.112], [5.452, 5.758, 7.072], [8.966, 8.059, 10.901], [3.242, 7.932, 6.28], [4.287, 6.706, 6.465], [5.048, 9.108, 10.864], [4.372, 2.923, 6.474], [5.309, 5.519, 8.678], [1.326, 2.766, 11.723], [9.377, 5.005, 11.65], [1.917, 2.497, 18.318], [7.92, 5.974, 19.259], [2.618, 3.374, 22.67], [4.369, 4.788, 23.156], [4.517, 5.878, 18.723], [9.635, 3.442, 20.605], [4.368, 10.036, 23.17], [6.123, 5.9, 22.876], [6.155, 8.334, 20.521], [9.617, 3.371, 22.674], [0.868, 4.786, 23.156], [2.624, 8.266, 20.701], [0.236, 3.236, 15.648], [2.618, 0.648, 22.874], [9.652, 8.6, 20.482], [4.367, 8.662, 24.641], [1.22, 0.624, 19.126], [7.865, 3.413, 24.629], [4.427, 0.273, 19.267], [6.283, 4.632, 18.946], [9.619, 2.12, 24.258], [2.618, 8.622, 22.686], [4.365, 3.416, 24.627], [0.87, 10.034, 23.17], [9.701, 4.807, 19.08], [7.966, 7.283, 20.779], [0.427, 2.014, 20.331], [0.754, 6.116, 18.593], [3.974, 10.335, 17.332], [7.87, 4.786, 23.16], [0.868, 6.22, 24.687], [7.937, 9.8, 21.007], [4.369, 0.977, 24.686], [6.116, 3.376, 22.672], [6.116, 8.624, 22.686], [0.883, 4.469, 21.09], [7.847, 4.664, 20.995], [0.869, 0.976, 24.688], [0.871, 3.415, 24.627], [6.23, 9.75, 19.09], [2.619, 7.367, 24.265], [4.326, 4.139, 20.775], [7.874, 6.22, 24.69], [9.618, 0.643, 22.879], [6.121, 0.649, 22.876], [0.912, 7.273, 20.315], [9.367, 7.391, 18.611], [8.007, 2.152, 20.58], [0.866, 9.776, 21.029], [9.62, 5.898, 22.872], [9.617, 8.62, 22.685], [4.369, 6.221, 24.685], [6.215, 3.362, 20.489], [7.867, 10.034, 23.172], [6.119, 2.124, 24.257], [2.596, 9.525, 19.173], [2.416, 3.384, 20.266], [3.04, 1.409, 20.192], [1.187, 7.792, 17.442], [2.62, 2.125, 24.256], [4.447, 9.656, 21.025], [2.617, 5.9, 22.871], [3.731, 7.523, 17.733], [9.686, 10.069, 18.995], [7.76, 0.655, 19.271], [7.869, 0.975, 24.691], [9.62, 7.366, 24.265], [0.869, 8.662, 24.641], [6.12, 7.369, 24.267], [4.283, 7.119, 20.48], [7.864, 8.66, 24.643], [5.896, 4.884, 13.581], [3.461, 4.583, 14.553], [3.02, 8.721, 15.291], [5.733, 0.49, 14.868], [1.224, 10.266, 17.135], [8.417, 1.654, 17.759], [5.223, 4.946, 15.391], [1.207, 5.299, 16.719], [9.024, 4.293, 14.152], [2.528, 5.207, 19.134], [7.399, 10.071, 14.77], [9.876, 8.937, 16.87], [2.783, 8.94, 16.996], [6.627, 8.898, 13.631], [8.439, 2.818, 16.006], [6.253, 7.086, 18.875], [4.576, 8.281, 12.798], [6.452, 3.77, 15.924], [3.452, 1.819, 15.005], [9.936, 7.0, 15.0], [9.329, 9.294, 14.409], [7.656, 9.498, 16.434], [8.987, 5.102, 16.587], [4.181, 4.671, 17.005], [10.377, 5.088, 15.438], [5.797, 1.757, 19.365], [2.404, 3.208, 16.306]]}, "structure_after_r2SCAN": {"cell_angstrom": [10.5, 10.5, 30.0], "elements": "O Si O O O O Si O O O Si O O O Si O O Si O Si O Si O O O Si O Si Si O Si Si O O O O Si O O O O O Si O O O O O Si Si Si Si O O O O O O O O Si O O Si Si Si O O Si O Si O O Hf O Hf Hf Hf Hf O Hf O Hf Hf O O Hf O Hf O Hf O Hf O O Hf O O O Hf O Hf O O O O O O O O O O Hf O O O O O O O O O O O Hf Hf Hf O Hf O O Hf O O O O Hf O Hf O Hf O O O O O O O O W O O O W Ho W O Ho O Ho O O O O O O O W O Ho", "tags": "01010000100110100100010101110100001000111101111011010101101111101001001111221122122112121211222211111221222112212122211112221221111212111222212111111111111111111111111111", "positions_angstrom": [[2.121, 7.28, 5.309], [6.267, 8.422, 10.041], [10.264, 1.556, 8.044], [5.32, 2.298, 12.824], [2.691, 8.242, 7.798], [8.355, 8.876, 6.863], [4.831, 10.38, 6.192], [0.05, 10.174, 6.083], [8.836, 7.49, 12.347], [6.27, 8.581, 8.431], [0.687, 0.964, 6.82], [2.513, 9.238, 11.511], [1.372, 2.512, 10.006], [10.127, 7.461, 5.68], [1.226, 8.306, 11.28], [0.096, 8.623, 8.095], [5.405, 4.219, 6.458], [6.108, 5.377, 10.038], [1.073, 3.748, 7.648], [0.381, 2.865, 8.803], [3.674, 9.359, 5.614], [9.075, 5.167, 10.059], [3.021, 3.514, 5.785], [6.038, 5.816, 15.969], [0.8, 4.905, 5.325], [6.186, 3.546, 12.316], [7.708, 3.038, 12.048], [4.798, 1.146, 13.849], [0.868, 6.426, 5.892], [7.567, 4.876, 9.625], [1.425, 3.586, 6.073], [3.498, 0.993, 8.415], [4.831, 1.484, 5.718], [4.603, 10.494, 7.785], [7.768, 8.931, 10.422], [6.742, 6.724, 6.701], [9.913, 8.779, 6.633], [4.023, 2.496, 8.017], [3.493, 0.742, 10.011], [2.424, 3.889, 12.012], [0.868, 7.725, 12.766], [9.306, 6.769, 9.829], [6.857, 8.356, 6.945], [3.484, 6.365, 12.6], [1.238, 5.163, 13.785], [9.819, 3.959, 9.323], [6.187, 6.866, 10.691], [1.055, 6.288, 7.511], [2.754, 5.053, 13.13], [9.163, 3.625, 12.475], [1.317, 7.613, 8.401], [9.912, 7.743, 13.519], [0.813, 2.128, 5.67], [10.335, 9.039, 10.85], [2.126, 0.716, 7.562], [4.252, 0.019, 12.758], [2.128, 1.275, 12.139], [6.137, 9.443, 5.949], [8.508, 1.068, 14.2], [1.549, 7.346, 9.997], [3.176, 0.218, 11.507], [10.444, 2.675, 12.209], [5.51, 4.242, 11.018], [5.452, 5.758, 7.072], [9.033, 8.055, 10.822], [3.242, 7.932, 6.28], [4.287, 6.706, 6.465], [5.115, 9.097, 10.877], [4.372, 2.923, 6.474], [5.309, 5.519, 8.678], [1.46, 2.649, 11.622], [9.398, 4.978, 11.626], [2.085, 2.275, 17.958], [8.404, 5.568, 18.655], [3.082, 2.999, 22.088], [4.832, 4.413, 22.574], [5.046, 5.605, 18.1], [10.034, 2.895, 19.92], [4.832, 9.66, 22.587], [6.586, 5.525, 22.294], [6.653, 7.952, 19.976], [10.081, 2.995, 22.092], [1.332, 4.41, 22.574], [3.146, 7.93, 20.136], [0.34, 2.988, 15.337], [3.082, 0.273, 22.291], [10.108, 8.225, 19.962], [4.831, 8.286, 24.059], [1.666, 0.314, 18.737], [8.328, 3.038, 24.046], [4.933, -0.065, 18.692], [6.735, 4.283, 18.38], [10.083, 1.744, 23.676], [3.081, 8.247, 22.104], [4.828, 3.041, 24.045], [1.333, 9.658, 22.587], [10.203, 4.513, 18.64], [8.456, 6.906, 20.228], [0.976, 1.566, 20.114], [1.238, 5.771, 18.291], [4.447, 9.989, 16.776], [8.334, 4.411, 22.577], [1.332, 5.845, 24.105], [8.41, 9.441, 20.447], [4.833, 0.602, 24.104], [6.579, 3.0, 22.09], [6.58, 8.248, 22.104], [1.284, 4.112, 20.484], [8.309, 4.246, 20.38], [1.333, 0.601, 24.106], [1.335, 3.039, 24.044], [6.706, 9.41, 18.61], [3.082, 6.992, 23.683], [4.817, 3.777, 20.314], [8.338, 5.844, 24.107], [10.082, 0.268, 22.296], [6.584, 0.273, 22.293], [1.372, 6.972, 19.92], [9.86, 7.096, 18.127], [8.342, 1.667, 20.354], [1.365, 9.436, 20.462], [10.083, 5.523, 22.289], [10.08, 8.244, 22.102], [4.832, 5.846, 24.103], [6.672, 2.997, 19.939], [8.331, 9.658, 22.589], [6.582, 1.749, 23.674], [3.079, 9.212, 18.619], [2.888, 3.09, 19.81], [3.577, 1.13, 19.536], [1.658, 7.49, 17.012], [3.083, 1.749, 23.673], [4.88, 9.311, 20.46], [3.081, 5.525, 22.289], [4.165, 7.24, 17.184], [10.141, 9.776, 18.502], [8.242, 0.334, 18.862], [8.332, 0.599, 24.109], [10.084, 6.991, 23.683], [1.332, 8.286, 24.059], [6.584, 6.994, 23.685], [4.804, 6.778, 19.887], [8.328, 8.285, 24.06], [6.118, 4.692, 13.475], [3.639, 4.418, 14.389], [3.449, 8.448, 14.759], [6.04, 0.468, 14.657], [1.663, 9.962, 16.646], [9.275, 1.957, 17.995], [5.466, 4.369, 15.245], [1.371, 5.003, 16.374], [9.063, 4.074, 14.019], [3.047, 4.976, 18.697], [7.68, 10.045, 14.662], [10.33, 8.646, 16.546], [3.187, 8.65, 16.498], [6.8, 8.722, 13.764], [8.751, 2.519, 15.937], [6.779, 6.774, 18.326], [4.711, 8.152, 12.799], [6.644, 3.085, 15.555], [3.707, 1.656, 14.859], [9.976, 6.753, 14.82], [9.508, 9.105, 14.345], [8.114, 9.966, 16.437], [9.115, 4.83, 16.43], [4.397, 3.998, 16.752], [10.477, 4.861, 15.183], [6.345, 1.418, 18.713], [2.494, 2.955, 15.988]]}, "notes_on_the_results": {"known_limit": "Where our DFT code holds a lanthanide's 4f shell in the core, it uses pslibrary's PAW files with an added f projector. That projector was set by agreement with VASP, so a repeat in VASP isn't wholly independent. "}, "run_times": ["melt and quench of 2 cells with the learned potential PET-MAD, 64 runs (170 atoms): 2,266 to 6,085 s each on 4 vCPUs (AMD EPYC, Intel Xeon).", "r²SCAN relaxation in our DFT code, 127 runs (170 atoms): 151 to 2,371 s each on 16 vCPUs (AMD EPYC, Intel Xeon).", "HSE06 single point in our DFT code, 4 runs (170 atoms): 523 to 592 s each on 16 vCPUs (AMD EPYC)."]}